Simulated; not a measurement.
{"property": "adsorption energy", "adsorbate": "F", "adsorbate_name": "fluorine atom", "adsorbate_formula": "F", "surface": "α-cristobalite SiO₂(101) with 4.9 single silanols per nm²", "series": ["Adsorption of single atoms on α-cristobalite SiO₂(101) with 4.9 single silanols per nm², changing the element", "Adsorption of the radicals CH3, NH2, OH and F on α-cristobalite SiO₂(101) with 4.9 single silanols per nm², changing the element", "Adsorption of F on hydroxylated crystalline oxides, changing the oxide", "Adsorption of F on hydroxylated SiO₂, changing its form and face", "Adsorption of F on the metals, nitrides and oxides that meet in selective deposition, changing the surface", "Adsorption of F on α-cristobalite SiO₂(101), changing how the surface is ended"], "definition": "The energy of the slab with one adsorbate, less those of the relaxed clean slab and the free adsorbate, so that a negative one means binding. It has no zero-point, thermal or spin–orbit term.", "method": "Plane-wave PAW DFT, with a dipole correction and Gaussian smearing of 0.01 eV, extrapolated to none. r²SCAN+rVV10 relaxed the slabs at a cutoff of 570 eV with the Γ point. rev-vdW-DF2, RPBE-D3, HSE06-D3 and ωB97M-V are self-consistent single points on those structures, at 510 eV (570 for ωB97M-V). D3 is the dftd3 library's, with zero damping for RPBE and Becke–Johnson damping for HSE06. The free adsorbate is in a box, at Γ. The DFT code's cutoffs are the middle of a smooth edge, and its single points have its search for lower electronic states. Its runs with the adsorbate are spin-polarised, with the total moment held.", "slab": "The slab was cut from the bulk crystal, with two sheets of tetrahedra. Its lowest layers are held at the bulk's places, and their cut bonds are capped with H. Its top was annealed with the learned potential PET-MAD-S 1.6, and r²SCAN+rVV10 then chose among several forms. Its cell has 64 O, 32 Si and 16 H, and one adsorbate on one side, which is 0.61 per nm².", "search": "The learned potential PET-MAD with D3 and another learned potential proposed poses from 128 starts and 32 further moves. DFT took a few steps in 10 trials, and went on to relax 4. The search didn't look for reactions with the surface or for sites beneath it, which may lie lower. Starts were put in contact, so a barrier may lie between the gas and a structure here.", "known_errors": "Against 14 measured energies of small molecules on hydroxylated silica, r²SCAN+rVV10 failed our check. It missed them by 0.51 eV on average (95% of their mean), mostly binding too strongly, and changes between like cases by 0.30 eV (326%). The other methods' errors in the energies were 83% in rev-vdW-DF2, 78% in RPBE-D3, 101% in HSE06-D3 and 93% in ωB97M-V. All but one of those cases set a powder against the best site of a small patch of glass, which has deep hollows and strained Si. They leave out additions across a Si–O bond, by a rule made after the first results. On quartz, the one crystal, r²SCAN+rVV10's error was 5%. None of those adsorbates had F. In 76 adsorptions of molecules on silicon and, less often, its oxide and nitride, mostly weak ones, the mean differences from our values corrected to CCSD(T) were 8% (0.05 eV) for r²SCAN+rVV10, 10% for rev-vdW-DF2, 12% for ωB97M-V, 15% for RPBE-D3 and 17% for HSE06-D3. In 70 random cases, two searches that were at least as thorough as this one differed by over 0.05 eV in five (by up to 1.2 eV, or about 50%), and in a sixth only one of them found a minimum with the molecule whole. So a lower structure is missed in a few per cent or more. In 25 cases, 1.3 to 2 times the area moved the energy by 0.02 eV on average (1%), and 0.19 at most. In 27 cases on nine crystalline faces, a slab half as thick again moved it by 0.01 eV on average (1%) and 0.08 at most, but on rutile TiO₂(110) the thickness moved it by up to 0.3 eV (12%).", "adsorption_energy_eV": {"r²SCAN+rVV10": -1.15, "rev-vdW-DF2": -1.28, "RPBE-D3": -1.08, "HSE06-D3": -0.85, "ωB97M-V": -0.89}, "the_same_from_half_of_F2_eV": {"r²SCAN+rVV10": -0.29, "rev-vdW-DF2": -0.11, "RPBE-D3": -0.11, "HSE06-D3": -0.08, "ωB97M-V": -0.07}, "lower_product_from_another_start": {"about": "So in r²SCAN+rVV10 the whole adsorbate is at best metastable. The barrier to this wasn't calculated and may be high, and other products may lie lower.", "binding": "It has become HF (with H from the slab, with no bond to the surface). Within the slab 1 O–H bond opened.", "energy_from_the_same_zero_eV": {"r²SCAN+rVV10": -1.18, "rev-vdW-DF2": -1.36, "RPBE-D3": -1.13, "HSE06-D3": -1.03, "ωB97M-V": -0.93}}, "in_r²SCAN+rVV10": {"geometry": {"about": "A bond here is a distance within 0.4 Å of the sum of two covalent radii, or 0.3 Å with H.", "binding": "It is bonded to 1 Si of the surface. Within the slab 1 Si–O bond opened.", "bonds_to_the_surface": {"adsorbate F to surface Si (which had bonds to 4 O)": {"ang": [1.58], "bond_index_ICOBI": [0.66]}}, "height_of_its_lowest_F_over_the_outermost_O_ang": 0.76, "largest_move_in_the_slab_but_for_H_ang": {"Si": 0.91}, "shortest_distance_to_its_periodic_images_ang": 12.86}, "parts_of_the_energy_eV": {"straining_the_slab": 6.08, "joining_the_two_in_those_shapes": -7.23}, "rVV10's_term_within_the_whole_eV": -0.06, "bader_charges_e": {"net_on_the_adsorbate's_atoms": -0.87, "at_its_closest_bonds_before_and_after": {"surface Si (which had bonds to 4 O)": [3.35, 3.37]}}, "shift_of_the_vacuum_level_on_adsorption_eV": -0.06, "moments_muB": {"free_adsorbate": 1.0, "clean_slab": 0.0, "slab_with_the_adsorbate": 1.0, "of_which_on_the_adsorbate_by_hirshfeld": 0.0, "largest_on_an_atom_of_the_slab": {"O": 0.76}}, "vibrations": {"about": "Harmonic and unscaled. The slab is fixed but for atoms bonded to the adsorbate (unless 6.5 or more times as heavy as their partner), so some modes are partly the slab's. The zero-point change is with all of it fixed. The adsorbed list has only modes with over 12% of their kinetic energy on the adsorbate. Modes against the surface are rough, and those under 100 cm⁻¹ aren't listed.", "adsorbed_per_cm": [910], "change_of_zero_point_energy_on_adsorption_eV": 0.07}, "structure": {"about": "In Å, from the slab's nearest atom, with z along the outward normal.", "cell_ang": [[12.857, 0.0, 0.0], [-2.052, 12.692, 0.0], [0.0, 0.0, 25.0]], "adsorbate": ["F -0.29 0.68 1.40"], "nearest_atoms_of_the_slab": ["Si 0.00 0.00 0.00", "O -1.25 0.39 -0.91", "O 1.42 0.56 -0.48", "O -0.05 -1.62 0.28", "H 0.75 -2.07 0.60", "H -3.41 1.09 1.05", "H -2.70 -2.02 1.04", "O -3.97 1.81 0.75", "O 0.21 3.68 -1.20", "O -2.33 3.52 -0.55", "O 0.35 -1.67 -2.03"]}}, "orbital_levels_from_the_vacuum_eV": {"about": "A thin slab's edges differ from a thick crystal's, and may be those of either face. An empty level within 1.2 eV of the vacuum is left out.", "r²SCAN+rVV10": {"clean_slab_over_the_whole_zone": {"highest_filled": -8.31, "lowest_empty": -1.59}, "free_adsorbate": {"highest_filled": -10.74, "lowest_empty": -8.07}, "with_the_adsorbate_on_the_mesh": {"highest_filled": -8.01, "lowest_empty": -5.87, "shares_of_those_on_the_adsorbate": [0.0, 0.01]}}, "HSE06": {"clean_slab_over_the_whole_zone": {"highest_filled": -9.17, "lowest_empty": -1.4}, "free_adsorbate": {"highest_filled": -12.13, "lowest_empty": -7.11}, "with_the_adsorbate_on_the_mesh": {"highest_filled": -9.04, "lowest_empty": -5.31, "shares_of_those_on_the_adsorbate": [0.0, 0.0]}}}, "runs_below": "They are those on the slab with its adsorbate, and any that ran out of memory. The references' had like inputs, and are left out with their warnings. The first steps were stopped after six on purpose, which the DFT code can call a failure.", "run_times": ["relaxations with a learned potential, and not DFT, 2 runs (113 atoms): 2 to 3 s each on one shared H100.", "anneals by molecular dynamics, and relaxations with a learned potential, and not DFT (113 atoms): 11 s on one shared H100.", "search for poses with the learned potential PET-MAD-S 1.6.0 and D3 (113 atoms): 624 s on 16 vCPUs (Intel Xeon).", "r²SCAN+rVV10 first steps from several poses in the DFT code, 3 runs (113 atoms): 247 to 387 s each on 8 vCPUs (AMD EPYC).", "r²SCAN+rVV10 relaxation, 4 runs (113 atoms): 33 to 143 s each on 8 vCPUs (AMD EPYC).", "r²SCAN+rVV10 forces at displaced structures, for vibrations, in the DFT code (113 atoms): 438 s on 8 vCPUs (AMD EPYC).", "r²SCAN+rVV10 single point, 3 runs (113 atoms): 108 to 223 s each on 8 vCPUs (AMD EPYC).", "rev-vdW-DF2 and RPBE single points, 2 runs (113 atoms): 101 to 130 s each on 8 vCPUs (AMD EPYC).", "HSE06 single point, 2 runs (113 atoms): 22 to 25 s each on one H200.", "ωB97M-V single point, 2 runs (113 atoms): 47 to 53 s each on one H200."]}